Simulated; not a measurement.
{"formula": "Y3NiSn3Ge2", "space_group": "P-62m", "property": "electric field gradients and quadrupole couplings", "method": {"name": "r²SCAN", "program": "our DFT code", "known_error": "In our tests on 74 crystals, 83 quadrupole couplings of various elements lay typically 10% from the measured ones, and within 25% four times in five, though small ones can be far off."}, "notes": ["The gradients are for atoms at rest. Vzz is the tensor's principal value of largest size. A coupling is the size of eQVzz/h, for the isotope's tabulated quadrupole moment Q (Stone, IAEA, INDC(NDS)-0833, 2021).", "Spin–orbit coupling is left out, which can move the gradients at and beside Sn. In our tests it moved some heavy elements' by next to nothing, and Bi's in Bi₂Se₃ by over half.", "The gradient at Ni is less sure than the known error says. In our repeats of gradients over 0.3 × 10²¹ V/m² that passed our other checks, our DFT code's and VASP's sizes differed by over a quarter at 17 of 48 sites of Ni and 12 of 44 of Ir, against 4% of all others."], "caution": "Some of these results are doubtful; see the notes after them.", "values": {"sites": {"Y": {"Vzz_1e21_V_per_m2": -2.18, "asymmetry": 0.87}, "Ni": {"Vzz_1e21_V_per_m2": -1.16, "asymmetry": 0.0, "isotope": "61Ni", "quadrupole_coupling_size_MHz": 4.53, "highest_NQR_line_MHz": 2.27}, "Sn": {"Vzz_1e21_V_per_m2": -13.1, "asymmetry": 0.44}, "Ge": {"Vzz_1e21_V_per_m2": -12.8, "asymmetry": 0.0, "Vzz_axis": "along c", "isotope": "73Ge", "quadrupole_coupling_size_MHz": 60.6, "highest_NQR_line_MHz": 10.1}}}, "structure": {"cell": {"a": 7.473, "c": 4.126}, "sites": [["Y", "3f", 0.3972, 0, 0], ["Ni", "1a", 0, 0, 0], ["Sn", "3g", 0.7607, 0, 0.5], ["Ge", "2d", "1/3", "2/3", 0.5]], "relaxed_in": "r²SCAN", "starting_structure": "a calculated one from the Alexandria database"}, "ground_state": {"method": "r²SCAN", "program": "our DFT code", "energy_above_hull_meV_per_atom": 108, "magnetic_order": "none"}, "notes_on_the_results": {"notes": ["By Löwdin's projections, Ge's p orbital along the axis of Vzz holds 1.19 electrons, and the two across it 0.93 each on average. These counts move charge from anions to cations, so they compare only between sites with like neighbours, and to about 0.03 electron. In our tests such counts followed large changes of a gradient, but not always those of about 10%.", "At Y, Ni and Sn, a coarser mesh of k-points may change the gradient by up to a quarter, or by 0.04 × 10²¹ V/m² where it is small.", "Where the asymmetry is near 1, Vzz's sign and axis say little."]}, "run_times": {"this_property": ["Our DFT code, r²SCAN single point with electric field gradients (9 atoms, 2,420 k-points): 21 s on 16 vCPUs (AMD EPYC).", "Our DFT code, r²SCAN single point with electric field gradients (9 atoms, 1,296 k-points): 1.8 min on 4 vCPUs (Intel Xeon).", "Our DFT code, r²SCAN single point (9 atoms, 588 k-points): 72 s on 4 vCPUs (Intel Xeon).", "Together these used 18 vCPU-minutes."]}}